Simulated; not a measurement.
{"material": "Ti(0001) on YB₆(111) (calcium hexaboride structure)", "family": "metal films on ceramics with which they would react", "design": {"metal": "Ti(0001)", "substrate": "YB6(111)"}, "interface": "Ti(0001) on YB₆(111) (calcium hexaboride structure)", "metal_structure": "hcp", "model": "A clean film on a clean face, at 0 K. It is strained to a common cell with at least six of its atoms to a layer, and never to a smaller one or a multiple of that, even where the two lattices match, so it usually meets the face at many different sites. The work of adhesion is the work to part them, or twice the metal's surface energy if that is less. The contact angle follows from it by the Young–Dupré equation.", "method": "r²SCAN+rVV10 with PAW at 450 eV, in the DFT code. The learned potential PET-MAD searched for the face's reconstruction and the film's placing, and DFT relaxed the lowest that it found, with the ceramic's lower half held and the film's outer layers rigid. There is no dipole correction. The metal's surface energy is for the film's own strain, by r²SCAN+rVV10, with its own PAW datasets and a smooth cutoff centred on 360 eV. The crystal was strained in the plane as the film is, and its planes' spacing was relaxed. A slab of eight such planes, with one cell in the plane and so no room to reconstruct, was relaxed, and counted from that crystal. With no strain that method gives 2.40 J/m², against 2.40 at 450 eV in the DFT code. Each material's crystal, the ceramic's surface energy and an insulator's band edges were calculated once beforehand, and aren't among this design's timed runs. The crystals and edges are from the DFT code, and a surface energy whose method isn't given above is from the DFT code.", "check_against_measurements": {"summary": "This method failed its check. On 45 pairs that would react, changes in the work of adhesion were 1.3 J/m² from those of liquid drops, mostly read at second hand, where 0.45 was allowed and predicting none gives 0.94. Under half of the large changes had the right sign. The drops' works were divided by 0.78, for temperature. A real drop lies on the products of its reaction, while this film lies on the unreacted crystal. The angle was not scored, and the height and any barrier are unchecked.", "properties": {}}, "caution": "Some of these results are doubtful; see the notes after them.", "work_of_adhesion_J_per_m2": 4.03, "work_to_part_J_per_m2": 4.03, "work_to_part_before_sides_relax_J_per_m2": 5.5, "work_to_part_by_PET_MAD_J_per_m2": 3.66, "given_back_as_sides_relax_J_per_m2": {"film": 0.56, "ceramic": 0.92}, "contact_angle_degrees": 56, "metal_surface_energy_J_per_m2": 2.58, "ceramic_surface_energy_mean_of_both_faces_J_per_m2": 1.6, "first_layer_above_highest_ceramic_atom_angstrom": 1.59, "first_layer_to_nearest_ceramic_atom": {"Ti–B": {"least_angstrom": 2.17, "mean_angstrom": 2.38, "film_atoms": 13, "film_atoms_near_the_least": 11, "near_means_within_angstrom": 0.35}, "Ti–Y": {"least_angstrom": 3.13, "mean_angstrom": 3.4, "film_atoms": 13, "film_atoms_near_the_least": 9, "near_means_within_angstrom": 0.35}}, "in_the_top_angstrom_of_a_cell_of_the_bare_face": "6 B and 1 Y", "area_angstrom2": 86.7, "film_principal_strains": [-0.0523, -0.0523], "angle_as_laid_between_film_shortest_in_plane_bond_and_face_shortest_repeat_degrees": 16.1, "k_mesh": [3, 3, 1], "crystals": ["YB₆ is indexed in Pm-3m, with a = 4.084 Å, as DFT relaxed it. It started from the Materials Project's entry mp-2203, which PET-MAD relaxed first."], "structure_relaxed_by_PET_MAD": {"cell_angstrom": [[-0.0, 10.005, 0.0], [-8.664, -5.002, 0.0], [0.0, 0.0, 28.232]], "elements": ["B", "B", "B", "B", "B", "B", "B", "B", "B", "Y", "Y", "Y", "B", "B", "B", "B", "B", "B", "B", "B", "B", "B", "B", "B", "B", "B", "B", "B", "B", "B", "Y", "Y", "Y", "B", "B", "B", "B", "B", "B", "B", "B", "B", "B", "B", "B", "B", "B", "B", "B", "B", "B", "Y", "Y", "Y", "B", "B", "B", "B", "B", "B", "B", "B", "B", "B", "B", "B", "B", "B", "B", "B", "B", "B", "Y", "Y", "Y", "B", "B", "B", "B", "B", "B", "B", "B", "B", "Ti", "Ti", "Ti", "Ti", "Ti", "Ti", "Ti", "Ti", "Ti", "Ti", "Ti", "Ti", "Ti", "Ti", "Ti", "Ti", "Ti", "Ti", "Ti", "Ti", "Ti", "Ti", "Ti", "Ti", "Ti", "Ti", "Ti", "Ti", "Ti", "Ti", "Ti", "Ti", "Ti", "Ti", "Ti", "Ti", "Ti", "Ti", "Ti", "Ti", "Ti", "Ti", "Ti", "Ti", "Ti", "Ti", "Ti", "Ti", "Ti", "Ti", "Ti", "Ti"], "positions_angstrom": [[-2.084, 4.54, 5.501], [-7.86, 4.54, 5.501], [-4.972, -0.463, 5.501], [-6.578, -0.464, 5.502], [-3.69, 4.538, 5.502], [-0.802, 9.541, 5.502], [-8.664, -4.075, 5.5], [-5.776, 0.928, 5.5], [-2.888, 5.93, 5.5], [-2.89, 1.671, 6.113], [-0.002, 6.673, 6.113], [-5.778, -3.331, 6.113], [-0.861, 3.833, 6.274], [-6.637, 3.833, 6.274], [-3.749, -1.17, 6.274], [-7.802, -1.17, 6.275], [-4.914, 3.832, 6.275], [-2.026, 8.835, 6.275], [0.0, 2.34, 6.273], [-5.776, 2.34, 6.273], [-2.888, 7.342, 6.273], [-7.795, -2.17, 7.724], [-4.907, 2.832, 7.724], [-2.019, 7.835, 7.724], [-0.87, 2.833, 7.724], [-6.646, 2.833, 7.724], [-3.758, -2.17, 7.724], [0.0, 4.338, 7.724], [-5.776, 4.338, 7.724], [-2.888, -0.664, 7.724], [-5.776, 0.007, 8.303], [-2.888, 5.01, 8.303], [-8.664, -4.995, 8.303], [-3.758, 2.17, 8.683], [-0.87, 7.172, 8.683], [-6.646, -2.833, 8.683], [-2.018, 2.17, 8.683], [-7.794, 2.17, 8.683], [-4.906, -2.833, 8.683], [-2.888, 0.663, 8.683], [0.0, 5.665, 8.683], [-5.776, 5.665, 8.683], [-2.018, 1.16, 10.112], [-7.807, 1.175, 10.1], [-4.892, 6.174, 10.113], [-3.776, 1.164, 10.104], [-0.877, 6.168, 10.096], [-6.639, -3.841, 10.098], [-2.89, 2.669, 10.094], [-0.011, 7.682, 10.096], [-5.785, -2.316, 10.107], [-8.61, -1.703, 11.012], [-5.745, 3.326, 10.998], [-2.87, 8.35, 10.449], [-0.868, 0.503, 11.088], [-6.679, 0.521, 11.075], [-3.742, 5.508, 11.09], [-4.942, 0.528, 11.074], [-2.002, 5.506, 11.08], [-7.783, 5.494, 11.048], [-2.878, 3.989, 11.049], [-0.011, 8.99, 11.079], [-5.818, -0.988, 11.08], [-1.943, 4.415, 12.459], [-7.707, 4.482, 12.465], [-4.861, -0.534, 12.51], [-6.695, -0.505, 12.523], [-3.756, 4.439, 12.493], [-0.852, 9.492, 12.543], [0.065, 1.038, 12.488], [-5.794, 1.069, 12.507], [-2.835, 5.996, 12.544], [-2.877, 1.503, 12.824], [-0.035, 6.709, 12.776], [-5.566, 6.711, 12.813], [-0.882, 3.781, 13.587], [-6.63, 3.901, 13.593], [-3.486, -1.324, 12.955], [-7.78, -1.156, 13.672], [-4.816, 3.811, 13.632], [-1.957, 8.887, 13.718], [-8.526, -2.739, 13.612], [-5.793, 2.338, 13.647], [-2.85, 7.26, 13.722], [-12.689, 3.91, 15.065], [-10.947, 5.481, 15.885], [-13.042, 7.377, 15.619], [-6.828, 7.568, 15.561], [-9.692, 7.608, 15.579], [-11.452, 9.781, 14.594], [-5.757, 14.77, 15.574], [-6.177, 10.265, 14.646], [-8.733, 10.092, 15.589], [-12.728, 11.648, 15.891], [-7.305, 12.563, 15.593], [-10.117, 2.618, 15.618], [-8.509, 5.036, 14.626], [-11.609, 4.38, 17.99], [-9.552, 6.501, 18.119], [-12.089, 7.2, 18.127], [-13.785, 2.726, 18.005], [-7.734, 8.626, 17.913], [-10.402, 9.351, 17.61], [-12.962, 9.908, 18.041], [-5.542, 10.408, 17.461], [-8.198, 11.246, 18.064], [-10.861, 11.884, 18.122], [-6.113, 13.042, 18.007], [-8.838, 13.924, 17.643], [-6.942, 5.827, 17.832], [-13.104, 4.158, 20.419], [-11.105, 6.082, 20.419], [-13.771, 6.852, 20.419], [-6.44, 7.237, 20.419], [-9.106, 8.006, 20.419], [-11.771, 8.776, 20.419], [-5.773, 14.548, 20.419], [-7.106, 9.93, 20.419], [-9.772, 10.7, 20.419], [-12.438, 11.47, 20.419], [-7.773, 12.624, 20.419], [-10.438, 3.389, 20.419], [-8.439, 5.313, 20.419], [-11.549, 4.543, 22.732], [-9.55, 6.467, 22.732], [-12.216, 7.237, 22.732], [-13.549, 2.619, 22.732], [-7.55, 8.391, 22.732], [-10.216, 9.161, 22.732], [-12.882, 9.93, 22.732], [-5.551, 10.315, 22.732], [-8.217, 11.085, 22.732], [-10.883, 11.854, 22.732], [-6.217, 13.009, 22.732], [-8.883, 13.778, 22.732], [-6.884, 5.698, 22.732]]}, "structure_relaxed_by_DFT": {"cell_angstrom": [[-0.0, 10.005, 0.0], [-8.664, -5.002, 0.0], [0.0, 0.0, 28.232]], "elements": ["B", "B", "B", "B", "B", "B", "B", "B", "B", "Y", "Y", "Y", "B", "B", "B", "B", "B", "B", "B", "B", "B", "B", "B", "B", "B", "B", "B", "B", "B", "B", "Y", "Y", "Y", "B", "B", "B", "B", "B", "B", "B", "B", "B", "B", "B", "B", "B", "B", "B", "B", "B", "B", "Y", "Y", "Y", "B", "B", "B", "B", "B", "B", "B", "B", "B", "B", "B", "B", "B", "B", "B", "B", "B", "B", "Y", "Y", "Y", "B", "B", "B", "B", "B", "B", "B", "B", "B", "Ti", "Ti", "Ti", "Ti", "Ti", "Ti", "Ti", "Ti", "Ti", "Ti", "Ti", "Ti", "Ti", "Ti", "Ti", "Ti", "Ti", "Ti", "Ti", "Ti", "Ti", "Ti", "Ti", "Ti", "Ti", "Ti", "Ti", "Ti", "Ti", "Ti", "Ti", "Ti", "Ti", "Ti", "Ti", "Ti", "Ti", "Ti", "Ti", "Ti", "Ti", "Ti", "Ti", "Ti", "Ti", "Ti", "Ti", "Ti", "Ti", "Ti", "Ti", "Ti"], "positions_angstrom": [[-2.084, 4.54, 5.501], [-7.86, 4.54, 5.501], [-4.972, -0.463, 5.501], [-6.578, -0.464, 5.502], [-3.69, 4.538, 5.502], [-0.802, 9.541, 5.502], [-8.664, -4.075, 5.5], [-5.776, 0.928, 5.5], [-2.888, 5.93, 5.5], [-2.89, 1.671, 6.113], [-0.002, 6.673, 6.113], [-5.778, -3.331, 6.113], [-0.861, 3.833, 6.274], [-6.637, 3.833, 6.274], [-3.749, -1.17, 6.274], [-7.802, -1.17, 6.275], [-4.914, 3.832, 6.275], [-2.026, 8.835, 6.275], [0.0, 2.34, 6.273], [-5.776, 2.34, 6.273], [-2.888, 7.342, 6.273], [-7.795, -2.17, 7.724], [-4.907, 2.832, 7.724], [-2.019, 7.835, 7.724], [-0.87, 2.833, 7.724], [-6.646, 2.833, 7.724], [-3.758, -2.17, 7.724], [0.0, 4.338, 7.724], [-5.776, 4.338, 7.724], [-2.888, -0.664, 7.724], [-5.776, 0.007, 8.303], [-2.888, 5.01, 8.303], [-8.664, -4.995, 8.303], [-3.758, 2.17, 8.683], [-0.87, 7.172, 8.683], [-6.646, -2.833, 8.683], [-2.018, 2.17, 8.683], [-7.794, 2.17, 8.683], [-4.906, -2.833, 8.683], [-2.888, 0.663, 8.683], [0.0, 5.665, 8.683], [-5.776, 5.665, 8.683], [-2.015, 1.163, 10.115], [-7.804, 1.176, 10.117], [-4.897, 6.17, 10.117], [-3.77, 1.174, 10.102], [-0.877, 6.169, 10.098], [-6.644, -3.844, 10.1], [-2.884, 2.676, 10.095], [-0.012, 7.682, 10.101], [-5.789, -2.323, 10.105], [-8.596, -1.683, 10.885], [-5.739, 3.31, 10.859], [-2.892, 8.372, 10.439], [-0.867, 0.509, 11.093], [-6.664, 0.522, 11.081], [-3.746, 5.504, 11.092], [-4.927, 0.516, 11.055], [-2.007, 5.518, 11.076], [-7.782, 5.484, 11.054], [-2.866, 3.996, 11.048], [-0.024, 8.992, 11.078], [-5.797, -0.991, 11.061], [-1.936, 4.423, 12.451], [-7.709, 4.47, 12.458], [-4.824, -0.552, 12.454], [-6.662, -0.507, 12.516], [-3.746, 4.434, 12.485], [-0.866, 9.482, 12.538], [0.073, 1.035, 12.487], [-5.764, 1.038, 12.508], [-2.841, 6.008, 12.535], [-2.857, 1.57, 12.796], [-0.064, 6.72, 12.756], [-5.59, 6.688, 12.791], [-0.846, 3.795, 13.564], [-6.613, 3.851, 13.562], [-3.502, -1.322, 13.02], [-7.755, -1.143, 13.666], [-4.816, 3.801, 13.616], [-1.938, 8.862, 13.735], [-8.524, -2.721, 13.606], [-5.76, 2.311, 13.645], [-2.845, 7.235, 13.746], [-12.655, 3.86, 15.125], [-10.94, 5.429, 15.806], [-13.021, 7.37, 15.6], [-6.855, 7.549, 15.522], [-9.72, 7.599, 15.533], [-11.443, 9.804, 14.583], [-5.805, 14.794, 15.497], [-6.122, 10.219, 14.614], [-8.702, 10.087, 15.544], [-12.738, 11.617, 15.871], [-7.268, 12.532, 15.559], [-10.07, 2.57, 15.569], [-8.521, 5.034, 14.61], [-11.699, 4.424, 17.948], [-9.593, 6.454, 18.008], [-12.077, 7.23, 18.056], [-13.849, 2.74, 17.93], [-7.785, 8.608, 17.867], [-10.414, 9.427, 17.58], [-12.99, 9.867, 17.942], [-5.636, 10.431, 17.486], [-8.279, 11.309, 17.997], [-10.953, 11.935, 18.041], [-6.113, 13.057, 17.918], [-8.859, 13.952, 17.61], [-7.0, 5.826, 17.714], [-13.172, 4.15, 20.362], [-11.172, 6.074, 20.362], [-13.838, 6.844, 20.362], [-6.507, 7.228, 20.362], [-9.173, 7.998, 20.362], [-11.838, 8.768, 20.362], [-5.84, 14.539, 20.362], [-7.173, 9.922, 20.362], [-9.839, 10.692, 20.362], [-12.505, 11.461, 20.362], [-7.84, 12.616, 20.362], [-10.506, 3.38, 20.362], [-8.506, 5.304, 20.362], [-11.616, 4.535, 22.675], [-9.617, 6.459, 22.675], [-12.283, 7.228, 22.675], [-13.616, 2.611, 22.675], [-7.618, 8.383, 22.675], [-10.283, 9.152, 22.675], [-12.949, 9.922, 22.675], [-5.618, 10.307, 22.675], [-8.284, 11.076, 22.675], [-10.95, 11.846, 22.675], [-6.284, 13.0, 22.675], [-8.95, 13.77, 22.675], [-6.951, 5.689, 22.675]]}, "notes_on_the_results": {"warnings": ["The first layer's atoms have moved sideways against one another by 0.7 Å in rms, so that layer has turned or rearranged under the rest of the film, and the results are for that structure. In PET-MAD this placing takes 3.66 J/m² to part, against a median of 3.66 for all 16.", "The ceramic's top, from which the height is taken, is at its highest B, and 0.46 Å above the bare face's. Of the atoms in its outer 1 Å, 8 of 18 B have risen by 0.28 to 0.46 Å, 2 of 3 Y have risen by 0.12 to 0.13 Å and 1 of 18 B has sunk by 0.26 Å. The rest have kept their heights within 0.1 Å.", "The ceramic itself would cleave for less than the work of adhesion, at 3.20 J/m².", "To fit the cell, the film's area is reduced by over 5%. The metal's surface energy is that strained film's. The comparison with measurements used unstrained ones, so it doesn't test this one.", "The work to part, the contact angle and any cap on the work of adhesion are the strained film's too. A thick film or a drop would shed the strain, and its values would need a less strained cell.", "By PET-MAD's energies of known phases, these two would react, by 0.66 eV an atom. This is their contact before any new phase has grown."]}, "run_times": ["search of a film's placings with PET-MAD (136 atoms): 148 s on 16 vCPUs (AMD EPYC).", "r²SCAN+rVV10 relaxation of a slab, 5 runs (52 to 136 atoms): 56 to 1,435 s each on 16 vCPUs (Intel Xeon).", "r²SCAN+rVV10 relaxation of a metal's crystal and slab, 2 runs (8 atoms): 24 to 31 s each on 16 vCPUs (Intel Xeon)."]}